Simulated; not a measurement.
{"formula": "C12H8O2S", "space_group": "P2_1", "property": "relaxed structure and formation energy", "method": {"name": "r²SCAN+rVV10", "program": "dft", "known_error": "On molecular and organic crystals with hydrogen in our tests, none with a Hubbard U, it put 14 formation energies 0.1 eV per atom below their measured enthalpies, and made volumes 5% too small, on average. Its competing phases and elements may have used any of our builds. Put on one zero, their energies agreed within 0.13 meV per atom in nine of ten, but about one magnetic run in fifty ended in another state."}, "notes": ["A learned potential took the relaxation's first steps, and DFT finished it. No distortion of lower symmetry was looked for, except any that an order of spins or orbitals brings, so the crystal may be unstable against one.", "The hull is built from a list of measured and predicted phases of these elements, in the same method. Most of those were relaxed by a learned potential and then loosely by DFT, which in a few left the potential's cell as it was.", "The formation energy leaves out zero-point energy, which matters with so much hydrogen.", "The cohesive energy is relative to free atoms, and not to free molecules.", "An organic compound can lie far above the hull and still keep, since its bonds change only over high barriers.", "The groups are judged by their atoms' distances, and leave out bonds to metals.", "A label such as C1 counts that element's sites, in the structure's order.", "The formation energy is relative to graphite, H₂ molecules, O₂ molecules and orthorhombic S₈.", "Our list of phases has no other structure of this formula, so none was compared.", "In a crystal of molecules, the gap in r²SCAN+rVV10 was typically 35 to 45% narrower than by G₀W₀ in our tests."], "values": {"formation_energy_eV_per_atom": -0.119, "energy_above_hull_meV_per_atom": 215, "cohesive_energy_eV_per_atom": 5.34, "band_gap_eV": 3.27, "gap_is_direct": true, "least_direct_gap_eV": 3.27, "density_g_per_cm3": 1.5, "volume_Å3_per_atom": 10.39, "magnetic_order": "none", "covalent_groups_of_non_metals_per_formula_unit": {"C12H8O2S": 1}, "dimensions_of_bonding": 0, "is_polar": true, "nearest_neighbours_Å": {"C–H": 1.08, "C–O": 1.21, "C–C": 1.37, "C–S": 1.71}, "neighbours": {"C1, C6 and C7": "3 C at 1.37 to 1.50 Å", "C2, C3, C5, C8 and C10": "1 H at 1.08 to 1.09 Å and 2 C at 1.37 to 1.42 Å (C–C–C 112 to 121°)", "C4": "1 H at 1.09 Å, 1 O at 1.47 Å and 2 C at 1.49 and 1.50 Å", "C9 and C12": "1 H at 1.08 Å, 1 C at 1.37 Å and 1 S at 1.71 to 1.72 Å (C–C–S 111°)", "C11": "2 O at 1.21 and 1.36 Å and 1 C at 1.47 Å", "H1, H2, H3, H4, H5, H6, H7 and H8": "1 C at 1.08 to 1.09 Å", "O1": "2 C at 1.36 and 1.47 Å (111° apart)", "O2": "1 C at 1.21 Å", "S": "2 C at 1.71 and 1.72 Å (92° apart)"}, "lowest_mixture_of_other_formulas": [{"formula": "C", "share_of_atoms": 0.478}, {"formula": "H2O", "space_group": "R-3", "share_of_atoms": 0.261, "formation_energy_eV_per_atom": -1.067, "structure_is_from": "the Materials Project"}, {"formula": "CH4", "space_group": "I-43m", "share_of_atoms": 0.217, "formation_energy_eV_per_atom": -0.258, "structure_is_from": "the Materials Project"}, {"formula": "S", "share_of_atoms": 0.043}], "energy_above_that_mixture_meV_per_atom": 215}, "measured": ["Measured at 123 K: a = 6.158 Å, b = 7.366 Å, c = 11.253 Å and β = 91.93° (Yohda and Yamamoto, Organic & biomolecular chemistry, 2015; COD 7154705). The relaxed volume is 6.3% smaller. In the measured cell, the relaxed fractional coordinates put every atom but H within 0.27 Å of its measured place, and every H within 0.44 Å. A measured place of H is often rough, above all where it was found with X-rays, which hardly see H and put it too near the atom that it is bonded to.", "Measured: volume 11.09 Å³/atom (123 K, diffraction)."], "structure": {"cell": {"a": 6.054, "b": 7.053, "c": 11.191, "beta": 91.05}, "sites": [["C", "2a", 0.0499, 0, 0.2009], ["C", "2a", 0.0764, 0.1322, 0.4752], ["C", "2a", 0.1272, 0.6877, 0.1337], ["C", "2a", 0.0833, 0.1971, 0.2476], ["C", "2a", 0.0873, 0.1726, 0.9145], ["C", "2a", 0.162, 0.4851, 0.8471], ["C", "2a", 0.1703, 0.2164, 0.3724], ["C", "2a", 0.1982, 0.8515, 0.1921], ["C", "2a", 0.1975, 0.1682, 0.5768], ["C", "2a", 0.2351, 0.3224, 0.906], ["C", "2a", 0.2738, 0.6672, 0.8302], ["C", "2a", 0.3609, 0.3144, 0.3987], ["H", "2a", 0.0745, 0.5499, 0.5262], ["H", "2a", 0.1652, 0.1219, 0.6668], ["H", "2a", 0.1387, 0.0429, 0.9588], ["H", "2a", 0.2415, 0.5704, 0.1241], ["H", "2a", 0.1926, 0.2734, 0.1877], ["H", "2a", 0.3647, 0.8638, 0.228], ["H", "2a", 0.3989, 0.314, 0.9464], ["H", "2a", 0.4671, 0.3876, 0.3376], ["O", "2a", 0.1357, 0.7838, 0.7676], ["O", "2a", 0.455, 0.7191, 0.8641], ["S", "2a", 0.4259, 0.3036, 0.5475]], "relaxed_in": "r²SCAN+rVV10", "before_relaxation": {"source": "a measured one from the Crystallography Open Database", "space_group": "P2_1", "cell": {"a": 6.158, "b": 7.366, "c": 11.253, "beta": 91.93}, "sites": [["C", "2a", 0.052, 0, 0.1964], ["C", "2a", 0.0776, 0.1122, 0.4672], ["C", "2a", 0.0915, 0.6932, 0.1372], ["C", "2a", 0.1041, 0.1873, 0.243], ["C", "2a", 0.1193, 0.1942, 0.9115], ["C", "2a", 0.1571, 0.5001, 0.8519], ["C", "2a", 0.1795, 0.1977, 0.3705], ["C", "2a", 0.1799, 0.8466, 0.1909], ["C", "2a", 0.1878, 0.1424, 0.5726], ["C", "2a", 0.2463, 0.3471, 0.9071], ["C", "2a", 0.2495, 0.6799, 0.8356], ["C", "2a", 0.3638, 0.2862, 0.4063], ["H", "2a", 0.0518, 0.5423, 0.5406], ["H", "2a", 0.1436, 0.0966, 0.6469], ["H", "2a", 0.1761, 0.0874, 0.9482], ["H", "2a", 0.1761, 0.5856, 0.1334], ["H", "2a", 0.202, 0.2428, 0.194], ["H", "2a", 0.3245, 0.8463, 0.2232], ["H", "2a", 0.39, 0.3483, 0.9406], ["H", "2a", 0.4552, 0.3494, 0.354], ["O", "2a", 0.102, 0.786, 0.7756], ["O", "2a", 0.4253, 0.7421, 0.8672], ["S", "2a", 0.4121, 0.2709, 0.5556]]}}, "notes_on_the_results": {"notes": ["Its volume ends 6% smaller than in the measured structure from which it began. The calculation leaves out thermal and zero-point expansion.", "The strongest bonds, judged by their lengths, form separate C₁₂H₈O₂S groups, and the shortest contact between those is H–H at 2.23 Å. Between atoms other than H it is C–O at 3.09 Å.", "No moments survive from a start with parallel spins.", "The band gap is direct, at Γ. The valence bands are as high at the zone-boundary point k = (0, 0, 0.5), to within 0.01 eV. Here k is in the reciprocal axes of the conventional cell."]}, "run_times": {"relaxation_and_ground_state": ["The learned potential PET-MAD, first guess at the structure, which DFT may not use (46 atoms): 26 s on 4 vCPUs (Intel Xeon).", "r²SCAN+rVV10 single point (46 atoms, 16 k-points, spin-polarised): 12 s on 16 vCPUs (AMD EPYC).", "r²SCAN+rVV10 relaxation, 2 runs (46 atoms): 20 s (80 k-points, 2 steps) and 41 s (16 k-points, 13 steps) on 16 vCPUs (AMD EPYC).", "r²SCAN+rVV10 single point with band energies, 2 runs (46 atoms, 24 k-points): 17 s (bands at 20 k-points) and 28 s (bands at 75 k-points) on 16 vCPUs (AMD EPYC).", "Together these used 33 vCPU-minutes."]}}